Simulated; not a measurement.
{"formula": "LaYCu2O2Te2", "space_group": "P4mm", "property": "vacancy", "of": {"defect": "Te vacancy", "site": ["Te", "1a", 0, 0, 0.4416], "charge": 0}, "method": {"name": "r²SCAN supercell, relaxed in a fixed cell", "program": "dft", "known_error": "In 25 pure metals the vacancy's energy was 0.3 eV from the measured one on average and up to 1.1 eV off, and five vacancies other than O's in compounds with a gap were 0.2 to 1.1 eV too low; no alloy or metallic compound was checked, and of magnetic compounds only two oxides, whose O vacancies were 0.3 and 0.9 eV too high."}, "notes": ["It is in a supercell of 64 atoms that repeats every 11.5 Å.", "In the compound the chemical potential of Te is at most its element's, and wherever it is lower, the vacancy costs less by as much.", "Only the neutral defect was calculated, though in a crystal with a gap a charged one may cost less.", "An element's sites are numbered in the order in which the structure lists them.", "The values leave out spin–orbit coupling.", "The remaining notes are on the crystal's structure and ground state.", "r²SCAN puts Cu's and Ag's filled d levels too high, so such a compound's gap is typically 0.6 to 1.1 eV too narrow, and can close.", "With spin–orbit coupling a gap in r²SCAN is usually too narrow, so it needn't be nearer the real one than the gap without."], "structure": {"cell": {"a": 4.079, "c": 9.401}, "sites": [["La", "1a", 0, 0, 0], ["Y", "1b", 0.5, 0.5, 0.24], ["Cu", "2c", 0.5, 0, 0.6211], ["O", "2c", 0.5, 0, 0.1323], ["Te", "1a", 0, 0, 0.4416], ["Te", "1b", 0.5, 0.5, 0.7997]], "relaxed_in": "r²SCAN", "starting_structure": "a calculated one from the Open Quantum Materials Database"}, "values": {"formation_energy_with_its_atom_put_in_its_element_eV": 2.06, "the_same_with_no_atom_moved_eV": 3.2, "element_as": "trigonal Te (space group P3_121)", "change_of_net_moment_muB": 0.0}, "ground_state": {"method": "r²SCAN", "program": "dft", "energy_above_hull_meV_per_atom": 38, "magnetic_order": "none"}, "notes_on_the_results": {"notes": ["Of the sites that DFT relaxed, the cheapest is Te1.", "Relaxing moves the nearest atoms: 4 Cu by 0.08 to 1.14 Å inwards. The distances that shorten by 0.4 Å or more, to under 3.6 Å, are 4 Cu–Cu from 2.88 to 2.46 Å, 1 Cu–Cu from 4.08 to 2.47 Å and 4 Cu–Y from 4.12 to 3.54 Å.", "The crystal's gap in r²SCAN is 1.50 eV, and the vacancy leaves no level deep in it, and no free electrons or holes. Its empty levels lie down to about 0.2 eV under the conduction band, and its filled levels lie in the valence band or near it, so any electrons that it frees lie that low, which doesn't rule out a deep donor.", "A learned potential (PET-OMat) gave DFT its first guesses. It also pushed the atoms around this vacancy to look for other minima, and the lowest that it reached in that way led DFT to the form that counts. Such a search can miss a still lower one. Also relaxed: Te1 from its first guess, 0.17 eV higher (its largest move is Cu's 0.49 Å and its shortest new contact is Cu–Cu at 2.40 Å); Te2 from a pushed guess, 0.28 eV higher (its largest move is Cu's 0.97 Å and its shortest new contact is Cu–Cu at 2.44 Å); Te2 from its first guess, 0.38 eV higher (its largest move is Cu's 0.48 Å and its shortest new contact is Cu–Cu at 2.40 Å)."]}, "run_times": {"this_property": ["The learned potential PET-OMat, relaxations of a supercell with a vacancy (63 atoms, 2 defect positions): 46 s on 16 vCPUs (Intel Xeon).", "r²SCAN relaxation in a fixed cell, 7 runs (9 k-points): from 34 s to 50 s (both of those: 63 atoms, 6 steps) on 16 vCPUs (AMD EPYC), summing to 4.8 min.", "r²SCAN single point, 13 runs (63 atoms): from 29 s to 57 s (both of those: 9 k-points, spin-polarised) on 16 vCPUs, summing to 8.8 min.", "r²SCAN single point, 4 runs: from 8 s (8 atoms, 72 k-points) to 50 s (63 atoms, 9 k-points) on 4 vCPUs (AMD EPYC), summing to 1.9 min.", "Together these used 4.0 vCPU-hours.", "Its runs, timed or not, include those on the perfect crystal, but not any shared ones behind its element's energy."]}}